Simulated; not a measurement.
{"formula": "BaAu2Sn2", "space_group": "P4/nmm", "property": "surface energy and work function", "of": {"face": "(1 1 2)", "termination": "AuSn, with Ba2Au2Sn2 at 0.72 Å beneath it as cut"}, "method": {"name": "r²SCAN on a slab", "program": "dft", "known_error": "In our r²SCAN tests, work functions were 0.2 eV too low on average and up to 0.7 (37 faces of 16 crystals), and five elements' mean surface energies within 21% of measurement; compounds' are untested."}, "notes": ["The surface stress is rough: in our test on one face of a metal, it went from 0.8 to 1.9 N/m with the mesh and the thickness.", "The cut breaks 8.9 Au–Sn (2.79 to 2.83 Å), 8.9 Ba–Au (3.64 to 3.71 Å), 8.9 Ba–Sn (3.67 to 3.77 Å), 2.2 Au–Au (3.43 Å) and 2.2 Sn–Sn (3.43 Å) bonds per nm², for the two new faces together.", "The slab is bare and stoichiometric. A learned potential (PET-OMat) chose its cut and starting positions, from which r²SCAN relaxed it. A reconstruction may have been missed, and no other thickness was tried.", "The values leave out spin–orbit coupling."], "caution": "The crystal's structure or ground state is in some doubt; see the notes after the results.", "values": {"surface_energy_J_per_m2": 0.63, "work_function_eV": 3.69, "tensile_surface_stress_averaged_over_directions_N_per_m": 1.1, "outer_atoms_move_out_from_slab_middle_A": {"Au": -0.53, "Sn": 0.09}}, "structure": {"origin_choice": 2, "cell": {"a": 4.844, "c": 11.214}, "sites": [["Ba", "2c", 0.25, 0.25, 0.2421], ["Au", "2a", 0.75, 0.25, 0], ["Au", "2c", 0.25, 0.25, 0.6303], ["Sn", "2b", 0.75, 0.25, 0.5], ["Sn", "2c", 0.25, 0.25, 0.876]], "relaxed_in": "r²SCAN", "starting_structure": "a measured one from the Crystallography Open Database", "slab": {"atoms": 40, "thickness_A": 11.7, "surface_cell": {"a": 6.85, "b": 13.14, "gamma": 90.0}}}, "ground_state": {"method": "r²SCAN", "program": "dft", "energy_above_hull_meV_per_atom": 0, "magnetic_order": "none"}, "notes_on_the_results": {"notes": ["The remaining notes are on the crystal's structure and ground state.", "Learned potentials relaxed some other structures of this formula and put them higher, and DFT didn't calculate them, so one may still be lower."]}, "run_times": {"this_property": ["The learned potential PET-OMat, first guess at the structure, which DFT may not use (10 atoms): 8 s on 4 vCPUs (Intel Xeon).", "The learned potential PET-OMat, screening and relaxations of candidate slabs, 3 runs (at most 112 atoms): from 28 s (1 face) to 4.2 min (13 faces) on 16 vCPUs, summing to 5.2 min.", "r²SCAN relaxation in a fixed cell, 4 runs (cell with vacuum): from 12 s (10 atoms, 64 k-points, 4 steps) to 83 s (40 atoms, 18 k-points, 6 steps) on 16 vCPUs (AMD EPYC), summing to 3.0 min.", "r²SCAN single point, 7 runs: from 13 s (10 atoms, 864 k-points) to 85 s (40 atoms, 40 k-points, cell with vacuum) on 16 vCPUs (AMD EPYC), summing to 4.2 min.", "r²SCAN single point (10 atoms, 144 k-points, cell with vacuum): 36 s on 4 vCPUs (AMD EPYC).", "Together these used 3.3 vCPU-hours.", "These runs were for 4 cuts of its faces together."]}}